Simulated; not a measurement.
{"formula": "TiAgZn", "space_group": "P4/nmm", "property": "electric field gradients and quadrupole couplings", "method": {"name": "r²SCAN", "program": "dft", "known_error": "In our tests on 74 crystals, none a known magnet or with a U, 83 quadrupole couplings lay typically 10% from the measured ones, but small ones can be far off, and in four salts with nearly degenerate d orbitals Fe's Mössbauer splittings were mostly 1.6 to 3 times too large."}, "notes": ["The gradients are for atoms at rest. Vzz is the tensor's principal value of largest size. A coupling is the size of eQVzz/h, for the isotope's tabulated quadrupole moment Q (Stone, IAEA, INDC(NDS)-0833, 2021).", "The gradients are those of the magnetic state, whose order, uneven filling of the orbitals or slight distortion can give a site a gradient or an asymmetry that the structure's symmetry forbids. Where it makes a site's atoms differ, the largest is given. An NQR line leaves out the hyperfine field of that order, which would split it."], "caution": "Some of these results are doubtful; see the notes after them.", "values": {"sites": {"Ti": {"Vzz_1e21_V_per_m2": -1.02, "asymmetry": 0.0, "isotope": "49Ti", "quadrupole_coupling_size_MHz": 6.09, "highest_NQR_line_MHz": 1.31}, "Ag": {"Vzz_1e21_V_per_m2": 1.85, "asymmetry": 0.0}, "Zn": {"Vzz_1e21_V_per_m2": -2.48, "asymmetry": 0.0, "Vzz_axis": "along c", "isotope": "67Zn", "quadrupole_coupling_size_MHz": 7.32, "highest_NQR_line_MHz": 2.19}}}, "structure": {"origin_choice": 2, "cell": {"a": 2.816, "c": 12.212}, "sites": [["Ti", "2c", 0.25, 0.25, 0.0885], ["Ag", "2c", 0.25, 0.25, 0.4115], ["Zn", "2c", 0.25, 0.25, 0.7464]], "relaxed_in": "r²SCAN", "starting_structure": "a calculated one from the Alexandria database"}, "ground_state": {"method": "r²SCAN", "program": "dft", "energy_above_hull_meV_per_atom": 68, "magnetic_order": "antiferromagnetic"}, "notes_on_the_results": {"notes": ["At Ti and Ag, a coarser mesh of k-points may change the gradient by up to a quarter, or by 0.04 × 10²¹ V/m² where it is small.", "The remaining notes are on the crystal's structure and ground state.", "Only some starts reach its moments, and DFT often gives such a metal moments that the real one lacks, so this one's may not be real."]}, "run_times": {"this_property": ["r²SCAN single point with electric field gradients, 2 runs (6 atoms, spin-polarised): 47 s (1,944 k-points) and 77 s (4,096 k-points) on 16 vCPUs (AMD EPYC)."]}}